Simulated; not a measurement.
{"material": "amorphous La₀.₈Si₀.₂O₀.₉₇N₀.₄₂ on 4H-SiC", "family": "amorphous insulators on GaN and silicon carbide", "design": {"channel": "4H-SiC", "host": "La", "guest": "Si", "share": 0.2, "nitrogen": 0.3}, "what": "one periodic stack of amorphous La₀.₈Si₀.₂O₀.₉₇N₀.₄₂ and 4H-SiC(0001), with two interfaces", "formula": "La32C120H24N20O46Si128", "method": "Quenched from the melt with the learned potential PET-MAD, and partly relaxed in r²SCAN with the channel's inner planes held. The barriers use this stack's line-up, HSE06 edges for the channel, and dielectric-dependent PBE0 edges for the vibrating glass. The channel is two mirrored halves, whose backs are capped with hydrogen and face each other across a gap.", "check_against_measurements": {"summary": "Barriers for holes were compared with 18 photoemission values from three groups, mostly of simple oxides on GaN. A change of insulator within one group's values was 0.63 eV off, against 1.03 eV for predicting no change, but among the metal oxides alone it was hardly better than predicting no change. Barriers for electrons failed the same check (1.6 eV off, no better than no change), and oxynitrides, the interface's own dipole and the other properties are unchecked.", "properties": {"barrier for holes": {"bar": "missed, with an error in a change of 0.63 eV, where 0.5 was allowed and predicting no change gives 1.03", "least_change_taken_as_resolved": "0.65 eV"}}, "failed": {"barrier for electrons": "an error in a change of 1.63 eV, against a bar of 0.50 and 1.60 for predicting no change"}}, "known_limit": "Against 12 measured cases on GaN and SiC, ten of this method's conduction edges were within about 0.8 eV, as often high as low. MgO's was about 3 eV too low, and that of an oxide of Al and Ti 1.5 eV too high. So a change in the barrier for electrons between insulators was no better than predicting none.", "caveats": ["By our own rule, a cell is partly crystallised if its cations' strongest Bragg peak is over half a perfect crystal's. Glassy ones have 0.15 to 0.4 of it, and some lie between.", "The hybrid's gaps of these glasses can miss those of real films by about 2 eV either way. Silica's is 9.9 eV against a measured 8.9 (Afanas'ev and Stesmans, 2000), and MgO's barriers on GaN are 2.3 eV for holes and 0.1 for electrons, against a measured 1.2 and 2.8 (Supardan and colleagues, 2019)."], "quench_ps": 13.8, "partly_crystallised": false, "strongest_bragg_peak_of_the_cations": 0.203, "barriers_ev": {"electrons": 0.682, "holes": -0.095}, "r2scan_gap_at_one_k_point_ev": 0.411, "largest_force_left_ev_angstrom": 0.059, "structure_from_learned_potential": {"lattice_angstrom": [[9.228, 5.328, 0.0], [-9.228, 5.328, 0.0], [0.0, 0.0, 47.704]], "sites_fractional": [["Si", 0.007, 0.5025, 0.5758], ["Si", 0.1625, 0.8317, 0.5762], ["Si", 0.9971, 0.0012, 0.5752], ["Si", 0.1651, 0.3323, 0.5717], ["Si", 0.3365, 0.6642, 0.5744], ["Si", 0.3288, 0.1601, 0.5756], ["Si", 0.4935, 0.4898, 0.5751], ["Si", 0.6672, 0.8412, 0.5747], ["Si", 0.4999, 0.0023, 0.5766], ["Si", 0.6788, 0.3363, 0.5772], ["Si", 0.8291, 0.6694, 0.5755], ["Si", 0.8371, 0.1667, 0.5744], ["C", 0.17, 0.6683, 0.5623], ["C", 0.3309, 0.9967, 0.5621], ["C", 0.1663, 0.1649, 0.5612], ["C", 0.3343, 0.4981, 0.5605], ["C", 0.4992, 0.8355, 0.5617], ["C", 0.5027, 0.3283, 0.5632], ["C", 0.66, 0.6653, 0.5627], ["C", 0.8338, 0.0006, 0.5606], ["C", 0.6681, 0.1667, 0.5621], ["C", 0.8378, 0.5048, 0.5624], ["C", 0.9978, 0.8337, 0.562], ["C", 0.0005, 0.3351, 0.5602], ["Si", 0.1669, 0.6671, 0.5223], ["Si", 0.3329, 0.9992, 0.5224], ["Si", 0.1665, 0.1663, 0.5217], ["Si", 0.3334, 0.4995, 0.5212], ["Si", 0.4999, 0.8342, 0.5221], ["Si", 0.5011, 0.3321, 0.5226], ["Si", 0.6652, 0.6663, 0.5223], ["Si", 0.8333, 0.0001, 0.5216], ["Si", 0.6665, 0.1668, 0.5224], ["Si", 0.8341, 0.5007, 0.5225], ["Si", 0.9997, 0.8333, 0.5222], ["Si", 0.0001, 0.3338, 0.5213], ["C", 0.1667, 0.5, 0.5086], ["C", 0.3333, 0.8333, 0.5086], ["C", 0.1667, 1.0, 0.5086], ["C", 0.3333, 0.3333, 0.5086], ["C", 0.5, 0.6667, 0.5086], ["C", 0.5, 0.1667, 0.5086], ["C", 0.6667, 0.5, 0.5086], ["C", 0.8333, 0.8333, 0.5086], ["C", 0.6667, 1.0, 0.5086], ["C", 0.8333, 0.3333, 0.5086], ["C", 0.0, 0.6667, 0.5086], ["C", 0.0, 0.1667, 0.5086], ["Si", 0.1667, 0.5, 0.4689], ["Si", 0.3333, 0.8333, 0.4689], ["Si", 0.1667, 1.0, 0.4689], ["Si", 0.3333, 0.3333, 0.4689], ["Si", 0.5, 0.6667, 0.4689], ["Si", 0.5, 0.1667, 0.4689], ["Si", 0.6667, 0.5, 0.4689], ["Si", 0.8333, 0.8333, 0.4689], ["Si", 0.6667, 1.0, 0.4689], ["Si", 0.8333, 0.3333, 0.4689], ["Si", 0.0, 0.6667, 0.4689], ["Si", 0.0, 0.1667, 0.4689], ["C", 0.1667, 0.6667, 0.4557], ["C", 0.3333, 0.0, 0.4557], ["C", 0.1667, 0.1667, 0.4557], ["C", 0.3333, 0.5, 0.4557], ["C", 0.5, 0.8333, 0.4557], ["C", 0.5, 0.3333, 0.4557], ["C", 0.6667, 0.6667, 0.4557], ["C", 0.8333, 0.0, 0.4557], ["C", 0.6667, 0.1667, 0.4557], ["C", 0.8333, 0.5, 0.4557], ["C", 0.0, 0.8333, 0.4557], ["C", 0.0, 0.3333, 0.4557], ["Si", 0.1667, 0.6667, 0.4161], ["Si", 0.3333, 0.0, 0.4161], ["Si", 0.1667, 0.1667, 0.4161], ["Si", 0.3333, 0.5, 0.4161], ["Si", 0.5, 0.8333, 0.4161], ["Si", 0.5, 0.3333, 0.4161], ["Si", 0.6667, 0.6667, 0.4161], ["Si", 0.8333, 0.0, 0.4161], ["Si", 0.6667, 0.1667, 0.4161], ["Si", 0.8333, 0.5, 0.4161], ["Si", 0.0, 0.8333, 0.4161], ["Si", 0.0, 0.3333, 0.4161], ["C", 1.0, 0.5, 0.403], ["C", 0.1667, 0.8333, 0.403], ["C", 0.0, 0.0, 0.403], ["C", 0.1667, 0.3333, 0.403], ["C", 0.3333, 0.6667, 0.403], ["C", 0.3333, 0.1667, 0.403], ["C", 0.5, 0.5, 0.403], ["C", 0.6667, 0.8333, 0.403], ["C", 0.5, 1.0, 0.403], ["C", 0.6667, 0.3333, 0.403], ["C", 0.8333, 0.6667, 0.403], ["C", 0.8333, 0.1667, 0.403], ["Si", 1.0, 0.5, 0.3633], ["Si", 0.1667, 0.8333, 0.3633], ["Si", 0.0, 0.0, 0.3633], ["Si", 0.1667, 0.3333, 0.3633], ["Si", 0.3333, 0.6667, 0.3633], ["Si", 0.3333, 0.1667, 0.3633], ["Si", 0.5, 0.5, 0.3633], ["Si", 0.6667, 0.8333, 0.3633], ["Si", 0.5, 1.0, 0.3633], ["Si", 0.6667, 0.3333, 0.3633], ["Si", 0.8333, 0.6667, 0.3633], ["Si", 0.8333, 0.1667, 0.3633], ["C", 0.1667, 0.6667, 0.3501], ["C", 0.3333, 0.0, 0.3501], ["C", 0.1667, 0.1667, 0.3501], ["C", 0.3333, 0.5, 0.3501], ["C", 0.5, 0.8333, 0.3501], ["C", 0.5, 0.3333, 0.3501], ["C", 0.6667, 0.6667, 0.3501], ["C", 0.8333, 0.0, 0.3501], ["C", 0.6667, 0.1667, 0.3501], ["C", 0.8333, 0.5, 0.3501], ["C", 0.0, 0.8333, 0.3501], ["C", 0.0, 0.3333, 0.3501], ["H", 0.1667, 0.6667, 0.3277], ["H", 0.3333, 0.0, 0.3277], ["H", 0.1667, 0.1667, 0.3277], ["H", 0.3333, 0.5, 0.3277], ["H", 0.5, 0.8333, 0.3277], ["H", 0.5, 0.3333, 0.3277], ["H", 0.6667, 0.6667, 0.3277], ["H", 0.8333, 0.0, 0.3277], ["H", 0.6667, 0.1667, 0.3277], ["H", 0.8333, 0.5, 0.3277], ["H", 0.0, 0.8333, 0.3277], ["H", 0.0, 0.3333, 0.3277], ["Si", 0.0015, 0.5036, 0.0014], ["Si", 0.1701, 0.8362, 0.0025], ["Si", 0.999, 0.0014, 0.001], ["Si", 0.1643, 0.3325, 0.0009], ["Si", 0.3312, 0.6678, 0.9981], ["Si", 0.3339, 0.1686, 0.0022], ["Si", 0.4997, 0.5033, 0.9984], ["Si", 0.6688, 0.8349, 0.9989], ["Si", 0.5082, 0.0038, 0.9991], ["Si", 0.6705, 0.3334, 0.9981], ["Si", 0.8365, 0.6671, 0.997], ["Si", 0.8328, 0.1675, 0.0028], ["C", 0.1685, 0.6688, 0.0145], ["C", 0.3392, 0.0025, 0.0128], ["C", 0.1663, 0.1675, 0.0141], ["C", 0.332, 0.5004, 0.0123], ["C", 0.5002, 0.834, 0.0121], ["C", 0.5036, 0.3373, 0.0122], ["C", 0.6693, 0.6672, 0.0118], ["C", 0.8336, 0.0001, 0.0144], ["C", 0.6669, 0.1682, 0.0142], ["C", 0.8329, 0.5008, 0.0129], ["C", 0.0007, 0.8354, 0.013], ["C", 0.0012, 0.3362, 0.0141], ["Si", 0.1672, 0.6668, 0.0533], ["Si", 0.335, 0.0007, 0.0529], ["Si", 0.1669, 0.1669, 0.0534], ["Si", 0.3333, 0.5004, 0.0523], ["Si", 0.4999, 0.8335, 0.0521], ["Si", 0.5009, 0.3343, 0.0522], ["Si", 0.6675, 0.6664, 0.0518], ["Si", 0.8328, 0.9992, 0.0532], ["Si", 0.6663, 0.1668, 0.0531], ["Si", 0.8326, 0.5002, 0.0523], ["Si", 0.999, 0.833, 0.0527], ["Si", 0.0004, 0.3343, 0.0534], ["C", 0.1667, 0.5, 0.0659], ["C", 0.3333, 0.8333, 0.0659], ["C", 0.1667, 1.0, 0.0659], ["C", 0.3333, 0.3333, 0.0659], ["C", 0.5, 0.6667, 0.0659], ["C", 0.5, 0.1667, 0.0659], ["C", 0.6667, 0.5, 0.0659], ["C", 0.8333, 0.8333, 0.0659], ["C", 0.6667, 1.0, 0.0659], ["C", 0.8333, 0.3333, 0.0659], ["C", 0.0, 0.6667, 0.0659], ["C", 0.0, 0.1667, 0.0659], ["Si", 0.1667, 0.5, 0.1056], ["Si", 0.3333, 0.8333, 0.1056], ["Si", 0.1667, 1.0, 0.1056], ["Si", 0.3333, 0.3333, 0.1056], ["Si", 0.5, 0.6667, 0.1056], ["Si", 0.5, 0.1667, 0.1056], ["Si", 0.6667, 0.5, 0.1056], ["Si", 0.8333, 0.8333, 0.1056], ["Si", 0.6667, 1.0, 0.1056], ["Si", 0.8333, 0.3333, 0.1056], ["Si", 0.0, 0.6667, 0.1056], ["Si", 0.0, 0.1667, 0.1056], ["C", 0.1667, 0.6667, 0.1188], ["C", 0.3333, 0.0, 0.1188], ["C", 0.1667, 0.1667, 0.1188], ["C", 0.3333, 0.5, 0.1188], ["C", 0.5, 0.8333, 0.1188], ["C", 0.5, 0.3333, 0.1188], ["C", 0.6667, 0.6667, 0.1188], ["C", 0.8333, 0.0, 0.1188], ["C", 0.6667, 0.1667, 0.1188], ["C", 0.8333, 0.5, 0.1188], ["C", 0.0, 0.8333, 0.1188], ["C", 0.0, 0.3333, 0.1188], ["Si", 0.1667, 0.6667, 0.1584], ["Si", 0.3333, 0.0, 0.1584], ["Si", 0.1667, 0.1667, 0.1584], ["Si", 0.3333, 0.5, 0.1584], ["Si", 0.5, 0.8333, 0.1584], ["Si", 0.5, 0.3333, 0.1584], ["Si", 0.6667, 0.6667, 0.1584], ["Si", 0.8333, 0.0, 0.1584], ["Si", 0.6667, 0.1667, 0.1584], ["Si", 0.8333, 0.5, 0.1584], ["Si", 0.0, 0.8333, 0.1584], ["Si", 0.0, 0.3333, 0.1584], ["C", 1.0, 0.5, 0.1714], ["C", 0.1667, 0.8333, 0.1714], ["C", 0.0, 0.0, 0.1714], ["C", 0.1667, 0.3333, 0.1714], ["C", 0.3333, 0.6667, 0.1714], ["C", 0.3333, 0.1667, 0.1714], ["C", 0.5, 0.5, 0.1714], ["C", 0.6667, 0.8333, 0.1714], ["C", 0.5, 1.0, 0.1714], ["C", 0.6667, 0.3333, 0.1714], ["C", 0.8333, 0.6667, 0.1714], ["C", 0.8333, 0.1667, 0.1714], ["Si", 1.0, 0.5, 0.2111], ["Si", 0.1667, 0.8333, 0.2111], ["Si", 0.0, 0.0, 0.2111], ["Si", 0.1667, 0.3333, 0.2111], ["Si", 0.3333, 0.6667, 0.2111], ["Si", 0.3333, 0.1667, 0.2111], ["Si", 0.5, 0.5, 0.2111], ["Si", 0.6667, 0.8333, 0.2111], ["Si", 0.5, 1.0, 0.2111], ["Si", 0.6667, 0.3333, 0.2111], ["Si", 0.8333, 0.6667, 0.2111], ["Si", 0.8333, 0.1667, 0.2111], ["C", 0.1667, 0.6667, 0.2243], ["C", 0.3333, 0.0, 0.2243], ["C", 0.1667, 0.1667, 0.2243], ["C", 0.3333, 0.5, 0.2243], ["C", 0.5, 0.8333, 0.2243], ["C", 0.5, 0.3333, 0.2243], ["C", 0.6667, 0.6667, 0.2243], ["C", 0.8333, 0.0, 0.2243], ["C", 0.6667, 0.1667, 0.2243], ["C", 0.8333, 0.5, 0.2243], ["C", 0.0, 0.8333, 0.2243], ["C", 0.0, 0.3333, 0.2243], ["H", 0.1667, 0.6667, 0.2468], ["H", 0.3333, 0.0, 0.2468], ["H", 0.1667, 0.1667, 0.2468], ["H", 0.3333, 0.5, 0.2468], ["H", 0.5, 0.8333, 0.2468], ["H", 0.5, 0.3333, 0.2468], ["H", 0.6667, 0.6667, 0.2468], ["H", 0.8333, 0.0, 0.2468], ["H", 0.6667, 0.1667, 0.2468], ["H", 0.8333, 0.5, 0.2468], ["H", 0.0, 0.8333, 0.2468], ["H", 0.0, 0.3333, 0.2468], ["Si", 0.9353, 0.3878, 0.6914], ["O", 0.5594, 0.2239, 0.8455], ["O", 0.4725, 0.4645, 0.6097], ["La", 0.5952, 0.6653, 0.6366], ["O", 0.3059, 0.0543, 0.9179], ["O", 0.6716, 0.8638, 0.6088], ["N", 0.8569, 0.4953, 0.6993], ["O", 0.1692, 0.8286, 0.9682], ["N", 0.8958, 0.3191, 0.6584], ["O", 0.601, 0.4591, 0.912], ["Si", 0.8184, 0.7059, 0.8648], ["La", 0.1111, 0.0015, 0.6457], ["O", 0.8139, 0.678, 0.6097], ["N", 0.6635, 0.5463, 0.6692], ["La", 0.208, 0.6728, 0.7874], ["O", 0.9882, 0.3999, 0.9001], ["La", 0.0566, 0.3286, 0.7551], ["La", 0.4821, 0.0191, 0.7127], ["O", 0.3124, 0.1444, 0.6096], ["N", 0.8596, 0.1647, 0.8652], ["O", 0.013, 0.5403, 0.758], ["O", 0.4219, 0.6846, 0.9116], ["La", 0.3416, 0.8559, 0.9235], ["O", 0.9989, 0.0265, 0.9668], ["La", 0.9238, 0.6146, 0.6424], ["La", 0.7126, 0.9507, 0.7657], ["N", 0.6537, 0.9889, 0.8156], ["O", 0.1393, 0.0806, 0.8484], ["N", 0.7832, 0.5318, 0.864], ["La", 0.8283, 0.4845, 0.9116], ["N", 0.2591, 0.0182, 0.7197], ["O", 0.622, 0.803, 0.7244], ["La", 0.1633, 0.0152, 0.7637], ["N", 0.9776, 0.1604, 0.9191], ["O", 0.8498, 0.7946, 0.8343], ["La", 0.5043, 0.1197, 0.7979], ["O", 0.4516, 0.503, 0.825], ["N", 0.0399, 0.6428, 0.8203], ["La", 0.3397, 0.26, 0.7084], ["O", 0.317, 0.7634, 0.7357], ["La", 0.5971, 0.7536, 0.8308], ["O", 0.1259, 0.788, 0.6683], ["La", 0.4937, 0.4639, 0.778], ["O", 0.6732, 0.8373, 0.9655], ["Si", 0.976, 0.1565, 0.9533], ["Si", 0.6921, 0.1732, 0.9502], ["La", 0.874, 0.6832, 0.7905], ["N", 0.7105, 0.4328, 0.7919], ["O", 0.3735, 0.6071, 0.6618], ["La", 0.9628, 0.1216, 0.8257], ["O", 0.9481, 0.8086, 0.8863], ["O", 0.9686, 0.084, 0.7723], ["La", 0.1929, 0.4052, 0.6387], ["O", 0.1328, 0.305, 0.9664], ["O", 0.0153, 0.5288, 0.9672], ["La", 0.5002, 0.2808, 0.6397], ["O", 0.6285, 0.4883, 0.7258], ["O", 0.1498, 0.8248, 0.6107], ["N", 0.8556, 0.1815, 0.6096], ["N", 0.2522, 0.2447, 0.6634], ["La", 0.7562, 0.3677, 0.7468], ["La", 0.7876, 0.7555, 0.7069], ["La", 0.7576, 0.0331, 0.6483], ["O", 0.9504, 0.7882, 0.7444], ["Si", 0.0271, 0.683, 0.9546], ["O", 0.6627, 0.6964, 0.8747], ["O", 0.8825, 0.2656, 0.7172], ["O", 0.3005, 0.3259, 0.9051], ["O", 0.5247, 0.925, 0.6721], ["La", 0.3825, 0.6267, 0.7096], ["O", 0.6629, 0.7245, 0.7861], ["La", 0.4337, 0.2762, 0.9394], ["O", 0.9938, 0.0097, 0.6089], ["La", 0.0993, 0.7222, 0.7158], ["N", 0.5557, 0.2582, 0.6928], ["O", 0.3856, 0.2208, 0.772], ["La", 0.3349, 0.8112, 0.6397], ["N", 0.0136, 0.491, 0.6121], ["Si", 0.8628, 0.3308, 0.6229], ["O", 0.5329, 0.0235, 0.9639], ["O", 0.4887, 0.4992, 0.9645], ["La", 0.8635, 0.4087, 0.8308], ["La", 0.5107, 0.4041, 0.8637], ["O", 0.0813, 0.6832, 0.9231], ["O", 0.3548, 0.8808, 0.8732], ["La", 0.6304, 0.6931, 0.9277], ["La", 0.1146, 0.0667, 0.8961], ["O", 0.4949, 0.0026, 0.611], ["O", 0.3, 0.4348, 0.7442], ["N", 0.6704, 0.312, 0.9626], ["Si", 0.885, 0.2203, 0.8989], ["O", 0.3192, 0.6643, 0.9646], ["N", 0.8671, 0.6723, 0.9616], ["N", 0.2601, 0.9142, 0.7974], ["N", 0.7122, 0.346, 0.6136], ["La", 0.5965, 0.0547, 0.8651], ["La", 0.1626, 0.8623, 0.8452], ["O", 0.8607, 0.8985, 0.6675], ["O", 0.0301, 0.3466, 0.8035], ["O", 0.3452, 0.649, 0.6084], ["O", 0.1117, 0.4962, 0.6975], ["Si", 0.6737, 0.4394, 0.6941], ["La", 0.2173, 0.4763, 0.9236], ["N", 0.8338, 0.167, 0.9671], ["O", 0.6201, 0.1098, 0.7558], ["N", 0.7147, 0.1789, 0.9148]]}, "structure_after_r2scan": {"lattice_angstrom": [[9.228, 5.328, 0.0], [-9.228, 5.328, 0.0], [0.0, 0.0, 47.704]], "sites_fractional": [["Si", 0.0057, 0.5038, 0.5757], ["Si", 0.1632, 0.8326, 0.5759], ["Si", 0.9954, 0.9992, 0.575], ["Si", 0.164, 0.331, 0.566], ["Si", 0.3348, 0.6653, 0.5746], ["Si", 0.3311, 0.1611, 0.5754], ["Si", 0.4961, 0.4907, 0.5749], ["Si", 0.6664, 0.8394, 0.5744], ["Si", 0.499, 0.0009, 0.5759], ["Si", 0.6772, 0.3348, 0.5767], ["Si", 0.8294, 0.6684, 0.5752], ["Si", 0.8341, 0.1637, 0.574], ["C", 0.1692, 0.6682, 0.562], ["C", 0.3309, 0.9975, 0.5617], ["C", 0.1661, 0.1645, 0.5612], ["C", 0.3334, 0.4976, 0.5609], ["C", 0.4985, 0.8339, 0.5614], ["C", 0.5025, 0.3286, 0.5627], ["C", 0.6606, 0.6651, 0.5623], ["C", 0.8333, 0.9994, 0.5604], ["C", 0.6672, 0.1657, 0.5616], ["C", 0.8369, 0.5037, 0.562], ["C", 0.9979, 0.8336, 0.5619], ["C", 0.9994, 0.3344, 0.5602], ["Si", 0.1669, 0.6676, 0.5223], ["Si", 0.3332, 0.9993, 0.5223], ["Si", 0.1665, 0.1653, 0.521], ["Si", 0.3341, 0.5004, 0.5208], ["Si", 0.4995, 0.8341, 0.5221], ["Si", 0.5016, 0.3321, 0.5226], ["Si", 0.6656, 0.6662, 0.5223], ["Si", 0.8327, 0.9993, 0.5216], ["Si", 0.666, 0.1661, 0.5223], ["Si", 0.8341, 0.501, 0.5225], ["Si", 0.9993, 0.833, 0.5223], ["Si", 0.9991, 0.3337, 0.5207], ["C", 0.1667, 0.5, 0.5086], ["C", 0.3333, 0.8333, 0.5086], ["C", 0.1667, 1.0, 0.5086], ["C", 0.3333, 0.3333, 0.5086], ["C", 0.5, 0.6667, 0.5086], ["C", 0.5, 0.1667, 0.5086], ["C", 0.6667, 0.5, 0.5086], ["C", 0.8333, 0.8333, 0.5086], ["C", 0.6667, 1.0, 0.5086], ["C", 0.8333, 0.3333, 0.5086], ["C", 0.0, 0.6667, 0.5086], ["C", 0.0, 0.1667, 0.5086], ["Si", 0.1667, 0.5, 0.4689], ["Si", 0.3333, 0.8333, 0.4689], ["Si", 0.1667, 1.0, 0.4689], ["Si", 0.3333, 0.3333, 0.4689], ["Si", 0.5, 0.6667, 0.4689], ["Si", 0.5, 0.1667, 0.4689], ["Si", 0.6667, 0.5, 0.4689], ["Si", 0.8333, 0.8333, 0.4689], ["Si", 0.6667, 1.0, 0.4689], ["Si", 0.8333, 0.3333, 0.4689], ["Si", 0.0, 0.6667, 0.4689], ["Si", 0.0, 0.1667, 0.4689], ["C", 0.1667, 0.6667, 0.4557], ["C", 0.3333, 0.0, 0.4557], ["C", 0.1667, 0.1667, 0.4557], ["C", 0.3333, 0.5, 0.4557], ["C", 0.5, 0.8333, 0.4557], ["C", 0.5, 0.3333, 0.4557], ["C", 0.6667, 0.6667, 0.4557], ["C", 0.8333, 0.0, 0.4557], ["C", 0.6667, 0.1667, 0.4557], ["C", 0.8333, 0.5, 0.4557], ["C", 0.0, 0.8333, 0.4557], ["C", 0.0, 0.3333, 0.4557], ["Si", 0.1667, 0.6667, 0.4161], ["Si", 0.3333, 0.0, 0.4161], ["Si", 0.1667, 0.1667, 0.4161], ["Si", 0.3333, 0.5, 0.4161], ["Si", 0.5, 0.8333, 0.4161], ["Si", 0.5, 0.3333, 0.4161], ["Si", 0.6667, 0.6667, 0.4161], ["Si", 0.8333, 0.0, 0.4161], ["Si", 0.6667, 0.1667, 0.4161], ["Si", 0.8333, 0.5, 0.4161], ["Si", 0.0, 0.8333, 0.4161], ["Si", 0.0, 0.3333, 0.4161], ["C", 1.0, 0.5, 0.403], ["C", 0.1667, 0.8333, 0.403], ["C", 0.0, 0.0, 0.403], ["C", 0.1667, 0.3333, 0.403], ["C", 0.3333, 0.6667, 0.403], ["C", 0.3333, 0.1667, 0.403], ["C", 0.5, 0.5, 0.403], ["C", 0.6667, 0.8333, 0.403], ["C", 0.5, 1.0, 0.403], ["C", 0.6667, 0.3333, 0.403], ["C", 0.8333, 0.6667, 0.403], ["C", 0.8333, 0.1667, 0.403], ["Si", 1.0, 0.5, 0.3633], ["Si", 0.1667, 0.8333, 0.3633], ["Si", 0.0, 0.0, 0.3633], ["Si", 0.1667, 0.3333, 0.3633], ["Si", 0.3333, 0.6667, 0.3633], ["Si", 0.3333, 0.1667, 0.3633], ["Si", 0.5, 0.5, 0.3633], ["Si", 0.6667, 0.8333, 0.3633], ["Si", 0.5, 1.0, 0.3633], ["Si", 0.6667, 0.3333, 0.3633], ["Si", 0.8333, 0.6667, 0.3633], ["Si", 0.8333, 0.1667, 0.3633], ["C", 0.1667, 0.6667, 0.3501], ["C", 0.3333, 0.0, 0.3501], ["C", 0.1667, 0.1667, 0.3501], ["C", 0.3333, 0.5, 0.3501], ["C", 0.5, 0.8333, 0.3501], ["C", 0.5, 0.3333, 0.3501], ["C", 0.6667, 0.6667, 0.3501], ["C", 0.8333, 0.0, 0.3501], ["C", 0.6667, 0.1667, 0.3501], ["C", 0.8333, 0.5, 0.3501], ["C", 0.0, 0.8333, 0.3501], ["C", 0.0, 0.3333, 0.3501], ["H", 0.1667, 0.6667, 0.3277], ["H", 0.3333, 0.0, 0.3277], ["H", 0.1667, 0.1667, 0.3277], ["H", 0.3333, 0.5, 0.3277], ["H", 0.5, 0.8333, 0.3277], ["H", 0.5, 0.3333, 0.3277], ["H", 0.6667, 0.6667, 0.3277], ["H", 0.8333, 0.0, 0.3277], ["H", 0.6667, 0.1667, 0.3277], ["H", 0.8333, 0.5, 0.3277], ["H", 0.0, 0.8333, 0.3277], ["H", 0.0, 0.3333, 0.3277], ["Si", 0.0009, 0.5018, 0.0013], ["Si", 0.1663, 0.8326, 0.002], ["Si", 0.9963, 0.9991, 0.0002], ["Si", 0.1639, 0.3345, 0.0006], ["Si", 0.3309, 0.6678, 0.9975], ["Si", 0.3339, 0.1674, 0.008], ["Si", 0.4982, 0.5052, 0.9986], ["Si", 0.6681, 0.834, 0.9982], ["Si", 0.5091, 0.0025, 0.9987], ["Si", 0.672, 0.3318, 0.9973], ["Si", 0.8356, 0.6649, 0.9962], ["Si", 0.832, 0.1664, 0.0024], ["C", 0.1678, 0.668, 0.0143], ["C", 0.3375, 0.0006, 0.0121], ["C", 0.1659, 0.1669, 0.0134], ["C", 0.331, 0.5006, 0.0123], ["C", 0.4998, 0.8334, 0.0119], ["C", 0.5026, 0.3361, 0.0115], ["C", 0.6688, 0.6665, 0.0115], ["C", 0.8331, 0.9993, 0.014], ["C", 0.6662, 0.1672, 0.014], ["C", 0.832, 0.4991, 0.0127], ["C", 0.9994, 0.8348, 0.0126], ["C", 0.0005, 0.3348, 0.014], ["Si", 0.1668, 0.6663, 0.053], ["Si", 0.3345, 0.9991, 0.0535], ["Si", 0.1658, 0.1667, 0.0538], ["Si", 0.3327, 0.5011, 0.0522], ["Si", 0.5003, 0.8333, 0.0518], ["Si", 0.5016, 0.3348, 0.053], ["Si", 0.6676, 0.6669, 0.0516], ["Si", 0.8324, 0.9985, 0.0529], ["Si", 0.667, 0.1667, 0.0529], ["Si", 0.8326, 0.4997, 0.0521], ["Si", 0.9979, 0.8323, 0.0523], ["Si", 0.0003, 0.3345, 0.0532], ["C", 0.1667, 0.5, 0.0659], ["C", 0.3333, 0.8333, 0.0659], ["C", 0.1667, 1.0, 0.0659], ["C", 0.3333, 0.3333, 0.0659], ["C", 0.5, 0.6667, 0.0659], ["C", 0.5, 0.1667, 0.0659], ["C", 0.6667, 0.5, 0.0659], ["C", 0.8333, 0.8333, 0.0659], ["C", 0.6667, 1.0, 0.0659], ["C", 0.8333, 0.3333, 0.0659], ["C", 0.0, 0.6667, 0.0659], ["C", 0.0, 0.1667, 0.0659], ["Si", 0.1667, 0.5, 0.1056], ["Si", 0.3333, 0.8333, 0.1056], ["Si", 0.1667, 1.0, 0.1056], ["Si", 0.3333, 0.3333, 0.1056], ["Si", 0.5, 0.6667, 0.1056], ["Si", 0.5, 0.1667, 0.1056], ["Si", 0.6667, 0.5, 0.1056], ["Si", 0.8333, 0.8333, 0.1056], ["Si", 0.6667, 1.0, 0.1056], ["Si", 0.8333, 0.3333, 0.1056], ["Si", 0.0, 0.6667, 0.1056], ["Si", 0.0, 0.1667, 0.1056], ["C", 0.1667, 0.6667, 0.1188], ["C", 0.3333, 0.0, 0.1188], ["C", 0.1667, 0.1667, 0.1188], ["C", 0.3333, 0.5, 0.1188], ["C", 0.5, 0.8333, 0.1188], ["C", 0.5, 0.3333, 0.1188], ["C", 0.6667, 0.6667, 0.1188], ["C", 0.8333, 0.0, 0.1188], ["C", 0.6667, 0.1667, 0.1188], ["C", 0.8333, 0.5, 0.1188], ["C", 0.0, 0.8333, 0.1188], ["C", 0.0, 0.3333, 0.1188], ["Si", 0.1667, 0.6667, 0.1584], ["Si", 0.3333, 0.0, 0.1584], ["Si", 0.1667, 0.1667, 0.1584], ["Si", 0.3333, 0.5, 0.1584], ["Si", 0.5, 0.8333, 0.1584], ["Si", 0.5, 0.3333, 0.1584], ["Si", 0.6667, 0.6667, 0.1584], ["Si", 0.8333, 0.0, 0.1584], ["Si", 0.6667, 0.1667, 0.1584], ["Si", 0.8333, 0.5, 0.1584], ["Si", 0.0, 0.8333, 0.1584], ["Si", 0.0, 0.3333, 0.1584], ["C", 1.0, 0.5, 0.1714], ["C", 0.1667, 0.8333, 0.1714], ["C", 0.0, 0.0, 0.1714], ["C", 0.1667, 0.3333, 0.1714], ["C", 0.3333, 0.6667, 0.1714], ["C", 0.3333, 0.1667, 0.1714], ["C", 0.5, 0.5, 0.1714], ["C", 0.6667, 0.8333, 0.1714], ["C", 0.5, 1.0, 0.1714], ["C", 0.6667, 0.3333, 0.1714], ["C", 0.8333, 0.6667, 0.1714], ["C", 0.8333, 0.1667, 0.1714], ["Si", 1.0, 0.5, 0.2111], ["Si", 0.1667, 0.8333, 0.2111], ["Si", 0.0, 0.0, 0.2111], ["Si", 0.1667, 0.3333, 0.2111], ["Si", 0.3333, 0.6667, 0.2111], ["Si", 0.3333, 0.1667, 0.2111], ["Si", 0.5, 0.5, 0.2111], ["Si", 0.6667, 0.8333, 0.2111], ["Si", 0.5, 1.0, 0.2111], ["Si", 0.6667, 0.3333, 0.2111], ["Si", 0.8333, 0.6667, 0.2111], ["Si", 0.8333, 0.1667, 0.2111], ["C", 0.1667, 0.6667, 0.2243], ["C", 0.3333, 0.0, 0.2243], ["C", 0.1667, 0.1667, 0.2243], ["C", 0.3333, 0.5, 0.2243], ["C", 0.5, 0.8333, 0.2243], ["C", 0.5, 0.3333, 0.2243], ["C", 0.6667, 0.6667, 0.2243], ["C", 0.8333, 0.0, 0.2243], ["C", 0.6667, 0.1667, 0.2243], ["C", 0.8333, 0.5, 0.2243], ["C", 0.0, 0.8333, 0.2243], ["C", 0.0, 0.3333, 0.2243], ["H", 0.1667, 0.6667, 0.2468], ["H", 0.3333, 0.0, 0.2468], ["H", 0.1667, 0.1667, 0.2468], ["H", 0.3333, 0.5, 0.2468], ["H", 0.5, 0.8333, 0.2468], ["H", 0.5, 0.3333, 0.2468], ["H", 0.6667, 0.6667, 0.2468], ["H", 0.8333, 0.0, 0.2468], ["H", 0.6667, 0.1667, 0.2468], ["H", 0.8333, 0.5, 0.2468], ["H", 0.0, 0.8333, 0.2468], ["H", 0.0, 0.3333, 0.2468], ["Si", 0.933, 0.3852, 0.6909], ["O", 0.5579, 0.2113, 0.8446], ["O", 0.4764, 0.4682, 0.6091], ["La", 0.5965, 0.6659, 0.6371], ["O", 0.2979, 0.0559, 0.9216], ["O", 0.6712, 0.8613, 0.6084], ["N", 0.8581, 0.494, 0.6988], ["O", 0.165, 0.8237, 0.9676], ["N", 0.8883, 0.3145, 0.6579], ["O", 0.5882, 0.4487, 0.9116], ["Si", 0.8264, 0.7121, 0.8661], ["La", 0.1141, 0.002, 0.6455], ["O", 0.8144, 0.6746, 0.6092], ["N", 0.6672, 0.5435, 0.6684], ["La", 0.212, 0.6715, 0.7897], ["O", 0.9718, 0.3937, 0.8952], ["La", 0.0549, 0.3218, 0.7565], ["La", 0.4915, 0.0195, 0.7128], ["O", 0.3144, 0.149, 0.6093], ["N", 0.8514, 0.1475, 0.8642], ["O", 0.025, 0.5355, 0.7577], ["O", 0.4065, 0.6761, 0.9093], ["La", 0.3385, 0.8568, 0.9243], ["O", 0.9993, 0.0285, 0.966], ["La", 0.9211, 0.6131, 0.6431], ["La", 0.7025, 0.9383, 0.7679], ["N", 0.5932, 0.9427, 0.8145], ["O", 0.1645, 0.1012, 0.8506], ["N", 0.7718, 0.5321, 0.8645], ["La", 0.818, 0.479, 0.912], ["N", 0.2563, 0.008, 0.7181], ["O", 0.631, 0.8101, 0.7246], ["La", 0.1575, 0.0115, 0.7626], ["N", 0.9796, 0.1709, 0.9186], ["O", 0.8593, 0.7997, 0.8352], ["La", 0.4947, 0.1083, 0.7969], ["O", 0.4495, 0.4891, 0.8266], ["N", 0.0421, 0.6359, 0.822], ["La", 0.3376, 0.2505, 0.7095], ["O", 0.329, 0.7668, 0.7337], ["La", 0.5963, 0.7377, 0.8327], ["O", 0.1262, 0.7867, 0.6674], ["La", 0.4955, 0.4573, 0.7787], ["O", 0.674, 0.8376, 0.9648], ["Si", 0.975, 0.1593, 0.9529], ["Si", 0.6888, 0.1698, 0.9495], ["La", 0.88, 0.6856, 0.7915], ["N", 0.716, 0.4372, 0.7916], ["O", 0.3842, 0.6168, 0.6637], ["La", 0.9877, 0.1291, 0.8271], ["O", 0.9732, 0.8094, 0.8844], ["O", 0.9601, 0.0746, 0.775], ["La", 0.1839, 0.4129, 0.6456], ["O", 0.1332, 0.3053, 0.966], ["O", 0.014, 0.5227, 0.967], ["La", 0.5013, 0.2864, 0.64], ["O", 0.6306, 0.4914, 0.7254], ["O", 0.153, 0.8266, 0.6102], ["N", 0.8543, 0.1816, 0.6089], ["N", 0.2464, 0.2481, 0.6642], ["La", 0.764, 0.3723, 0.7475], ["La", 0.7944, 0.7574, 0.707], ["La", 0.7634, 0.0341, 0.6478], ["O", 0.9523, 0.7824, 0.7441], ["Si", 0.0248, 0.6757, 0.9541], ["O", 0.6903, 0.7296, 0.8789], ["O", 0.8881, 0.2666, 0.7168], ["O", 0.294, 0.325, 0.9057], ["O", 0.5345, 0.9388, 0.6708], ["La", 0.3927, 0.6229, 0.7116], ["O", 0.6612, 0.7135, 0.7873], ["La", 0.4291, 0.28, 0.9405], ["O", 0.9959, 0.0126, 0.6086], ["La", 0.1077, 0.7244, 0.7157], ["N", 0.553, 0.2577, 0.6921], ["O", 0.3864, 0.2158, 0.7694], ["La", 0.3387, 0.8151, 0.6397], ["N", 0.0093, 0.4882, 0.6116], ["Si", 0.8586, 0.3288, 0.6224], ["O", 0.5313, 0.0216, 0.9636], ["O", 0.4856, 0.4987, 0.9649], ["La", 0.8622, 0.4081, 0.8332], ["La", 0.4952, 0.3772, 0.8636], ["O", 0.08, 0.671, 0.923], ["O", 0.3454, 0.8861, 0.8757], ["La", 0.6086, 0.6834, 0.9275], ["La", 0.1138, 0.066, 0.8978], ["O", 0.4925, 0.9996, 0.61], ["O", 0.2975, 0.4287, 0.7453], ["N", 0.6671, 0.3091, 0.9618], ["Si", 0.8751, 0.2128, 0.8973], ["O", 0.3206, 0.6644, 0.964], ["N", 0.8653, 0.6666, 0.9606], ["N", 0.2429, 0.9062, 0.7952], ["N", 0.7079, 0.342, 0.6128], ["La", 0.5877, 0.0329, 0.8633], ["La", 0.1613, 0.8613, 0.8458], ["O", 0.8619, 0.891, 0.6662], ["O", 0.0308, 0.3405, 0.8046], ["O", 0.3414, 0.6484, 0.6085], ["O", 0.113, 0.4909, 0.6924], ["Si", 0.6737, 0.4386, 0.6943], ["La", 0.1986, 0.4703, 0.9218], ["N", 0.8319, 0.1665, 0.9666], ["O", 0.631, 0.114, 0.7567], ["N", 0.7087, 0.1721, 0.9141]]}, "definitions": "The barrier for holes is the channel's valence edge less the insulator's, and that for electrons is the insulator's conduction edge less the channel's. By our own rule, the glass's valence edge passes over one filled level for every 20 anions, which in oxides usually puts it 0.2 to 0.7 eV under the highest, and with nitrogen can put it further. Its conduction edge passes over up to as many empty levels that are spread over fewer than ten atoms.", "run_times": ["r²SCAN and HSE06 on the channel's crystal (8 atoms): 8 s on 16 vCPUs (Intel Xeon).", "melt, quench and vibrations of the glass with PET-MAD, 6 runs (98 atoms): 1,778 to 2,466 s each on 4 vCPUs (AMD EPYC).", "r²SCAN relaxation of the glass in the DFT code, 6 runs (98 atoms): 191 to 949 s each on 16 vCPUs (AMD EPYC, Intel Xeon).", "levels of the glass in the DFT code, once with HSE06 and twice with dielectric-dependent PBE0, 6 runs (98 atoms): 305 to 619 s each on 16 vCPUs (AMD EPYC, Intel Xeon).", "melt and quench of the insulator on the channel with PET-MAD, 10 runs (274 atoms): 828 to 1,574 s each on 16 vCPUs (AMD EPYC).", "r²SCAN relaxation of the stack in the DFT code, 10 runs (370 atoms): 290 to 992 s each on 16 vCPUs (Intel Xeon)."]}